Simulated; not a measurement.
{"formula": "TlBiMg2O6", "space_group": "R3", "property": "electric field gradients and quadrupole couplings", "method": {"name": "r²SCAN", "program": "dft", "known_error": "In our tests on 74 crystals, 83 quadrupole couplings of various elements lay typically 10% from the measured ones, and within 25% four times in five, though small ones can be far off."}, "notes": ["The gradients are for atoms at rest. Vzz is the tensor's principal value of largest size. A coupling is the size of eQVzz/h, for the isotope's tabulated quadrupole moment Q (Stone, IAEA, INDC(NDS)-0833, 2021, and for Bi arXiv:2503.19488). A site's number counts its element's sites in the structure's order. The gradients are calculated with harder PAW data than usual, which can change the gradients at elements other than Bi by about a tenth.", "Spin–orbit coupling is left out, which can move the gradients at and beside Tl and Bi. In our tests it moved some heavy elements' by next to nothing, and Bi's in Bi₂Se₃ by over half.", "The remaining notes are on the crystal's structure and ground state.", "The gap in r²SCAN is typically 20 to 30% too narrow, by our tests."], "values": {"sites": {"Tl": {"Vzz_1e21_V_per_m2": 24.0, "asymmetry": 0.0}, "Bi": {"Vzz_1e21_V_per_m2": 9.7, "asymmetry": 0.0, "Vzz_axis": "along c", "isotope": "209Bi", "quadrupole_coupling_size_MHz": 99.0, "highest_NQR_line_MHz": 16.5}, "Mg1": {"Vzz_1e21_V_per_m2": 0.3, "asymmetry": 0.0, "isotope": "25Mg", "quadrupole_coupling_size_MHz": 1.45, "highest_NQR_line_MHz": 0.436}, "Mg2": {"Vzz_1e21_V_per_m2": 0.53, "asymmetry": 0.0, "isotope": "25Mg", "quadrupole_coupling_size_MHz": 2.55, "highest_NQR_line_MHz": 0.765}, "O1": {"Vzz_1e21_V_per_m2": 11.2, "asymmetry": 0.22, "isotope": "17O", "quadrupole_coupling_size_MHz": 6.92, "highest_NQR_line_MHz": 2.06}, "O2": {"Vzz_1e21_V_per_m2": 8.12, "asymmetry": 0.66, "isotope": "17O", "quadrupole_coupling_size_MHz": 5.02, "highest_NQR_line_MHz": 1.41}}}, "structure": {"cell": {"a": 5.401, "c": 14.38}, "sites": [["Tl", "3a", 0, 0, 0], ["Bi", "3a", 0, 0, 0.486], ["Mg", "3a", 0, 0, 0.2769], ["Mg", "3a", 0, 0, 0.7823], ["O", "9b", 0.0089, 0.6966, 0.878], ["O", "9b", 0.0278, 0.3951, 0.0485]], "relaxed_in": "r²SCAN", "starting_structure": "a calculated one from the Alexandria database"}, "ground_state": {"method": "r²SCAN", "program": "dft", "energy_above_hull_meV_per_atom": 0, "magnetic_order": "none"}, "notes_on_the_results": {"notes": ["By Löwdin's projections, Bi's p orbital along the axis of Vzz holds 0.57 electrons, and the two across it 0.58 each on average. These counts move charge from anions to cations, so they compare only between sites with like neighbours, and to about 0.03 electron. In our tests an imbalance of under 0.2 electron followed the gradient poorly."]}, "run_times": {"this_property": ["r²SCAN single point with electric field gradients (10 atoms, 7×7×7 k-mesh, 800 eV cutoff): 29 s on 4 vCPUs (Intel Xeon).", "r²SCAN single point (10 atoms, 7×7×7 k-mesh): 18 s on 4 vCPUs (Intel Xeon).", "Together these used 3.1 vCPU-minutes."]}}